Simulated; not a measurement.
{"property": "XPS core-level shifts at a defect", "host": "4H-SiC", "formula": "SiC", "space_group": "P6_3mc", "defect": "Al on a site of Si next to Cl on a site of C", "symbol": "Al_Si–Cl_C(0)", "charge": 0, "series": ["Core-level shifts of Al in 4H-SiC", "Core-level shifts of Cl in 4H-SiC", "Core-level shifts of the host's atoms around a guest on a site of Si next to Cl on a site of C in 4H-SiC"], "method": "Every value is calculated by DFT, and not measured, in the plane-wave PAW program VASP 6.6.1. The cell has 160 sites, on a lattice from r²SCAN in our DFT code, with one mean-value k-point, a cutoff of 410 eV and the PAW files Al_GW, C, Cl_GW and Si_GW. The start is the lowest state of this charge in an earlier search of many sites, shapes and spins, in r²SCAN and HSE06. Its relaxation is in the meta-GGA r²SCAN, as a closed shell. That state's bonds, charges and core levels are used to choose at most three atoms, within 5.5 Å of the defect. On that structure, r²SCAN, the screened hybrid HSE06 and the GGA PBEsol give each one's binding energy as the difference of two total energies (ΔSCF), without and with a whole core hole. Its electron leaves the cell, the valence electrons relax, and the atoms and the other core electrons are held. The hole has no spin, and there is no spin–orbit coupling. Such an energy holds a constant of the PAW file, so only its shift is given, from a reference in the same supercell. Our own code aligns each cell with the perfect one by its far atoms' core levels, and takes out the potential of a charged defect's images, as Kumagai and Oba's point charges (Phys. Rev. B 89, 195205) in the crystal's calculated static permittivity. Bader charges are from critic2, with the smooth valence density summed in the whole density's basins, so they can differ from all-electron ones. The warm-ups start from neutral atoms' density, which in a charged cell draws a harmless warning from VASP's mixer (BRMIX).", "definitions": "A positive shift is to a higher binding energy. It's that between two peaks of one sample, with one Fermi level, in the limit of few defects. A defect that moves the Fermi level also moves all the peaks together, which isn't counted. A charged defect's own potential is counted, with no screening by free carriers or by a nearby defect of the other sign. The initial-state part is from the Kohn–Sham core level in the ground state, and the screening part is the rest, which is negative where the electrons screen the hole better than at the reference. The final state is the one that an SCF with a closed shell reached, and there are no satellites, widths or intensities. Few atoms lie beside a dilute defect, so a shift doesn't show that its peak could be seen. A small v is a vacancy.", "lab_check": "This method missed its lab check, whose mark was a mean miss of 25%. On 36 shifts of a host's atom with one or two known bonds changed, r²SCAN's mean miss was 0.63 eV, or 56% of the measured shifts' mean size (59% in HSE06 and 52% in PBEsol). Of the 34 that were measured at 0.3 eV or more, it gave 33 the right sign and 1 almost no shift, but it gave the smaller shift of Si–H in silicon the wrong sign. All are lines of O, C, Si, Ge or As, so no metal's line was checked, and none was measured at a lone defect in a bulk crystal. They are of the same bond at a surface, at an interface or in a film, where its strain, screening and charge differ. Our shift was too large in 13 of the 14 where our defect was charged (mostly O–H), and too small in 15 of the 22 where it was neutral. On 6 shifts between two forms of a guest, mostly in heavily doped or implanted samples, r²SCAN's mean miss was 2.55 eV (89%), with every sign right. Most of that miss is from two shifts in SiO₂ between forms of opposite charge, which it made about 2.5 times too large.", "known_error": "In our tests in r²SCAN, a cell about twice as large moved 35 shifts at 16 charged defects by a mean 0.02 eV (1.5% of their mean size) and at most 0.08, and 12 shifts at 6 neutral ones by a mean 0.04 eV (6%) and at most 0.15, at a deep defect in silicon. A cutoff of 600 eV with harder PAW files for the light elements moved 20 shifts by a mean 0.01 eV (0.7%). Like atoms' core levels in the perfect cells differ by up to 0.04 eV, and mostly by under 0.01, so a shift of under 0.1 eV means little. Searching 61 defects again, with three times the random moves, found a lower state at 7 of their 183 stable charges (4%).", "notes": ["In our tests on a few gas molecules, the frozen core of this PAW file for Al put two Al 2p shifts a mean 0.15 eV (12%) off all-electron ΔSCF's in PySCF.", "In our tests on a few gas molecules, the frozen core of this PAW file for Si made Si 2p shifts about 10% larger than all-electron ΔSCF's in PySCF with bonds to F or Cl, and about 20% with bonds to O."], "lines": [{"line": "Al 2p", "atom": "Al1", "which": "the defect's own Al", "neighbours_in_r²SCAN": "3 C at 1.91 Å and 1 Cl at 2.28 Å", "Bader_charge_in_r²SCAN_e": 2.29, "against": "the line of Al_Si(-1) in the same crystal", "shift_eV": {"r²SCAN": 1.36, "HSE06": 1.39, "PBEsol": 1.28}, "agreement_between_methods": "The three methods agree on the sign. They span 0.11 eV, or 8% of their mean size.", "parts_in_r²SCAN_eV": {"initial_state": 1.3, "screening": 0.06}, "alignment_and_images_included_in_r²SCAN_eV": 0.45, "reference_sites_in_r²SCAN": [{"neighbours": "4 C at 1.97 to 1.98 Å", "Bader_charge_e": 2.29}]}, {"line": "Cl 2p", "atom": "Cl2", "which": "the defect's own Cl", "neighbours_in_r²SCAN": "3 Si at 2.23 to 2.60 Å and 1 Al at 2.28 Å", "Bader_charge_in_r²SCAN_e": -0.94, "against": "the line of Cl_C(+3) in the same crystal", "shift_eV": {"r²SCAN": -1.62, "HSE06": -1.64, "PBEsol": -1.59}, "agreement_between_methods": "The three methods agree on the sign. They span 0.05 eV, or 3% of their mean size.", "parts_in_r²SCAN_eV": {"initial_state": -1.75, "screening": 0.13}, "alignment_and_images_included_in_r²SCAN_eV": -0.97, "reference_sites_in_r²SCAN": [{"neighbours": "4 Si at 2.28 to 2.38 Å", "Bader_charge_e": -0.92}]}, {"line": "Si 2p", "atom": "Si8", "which": "the Si whose bonds the defect changes most, or one of several such, which is on or near a site of its own, 2.6 Å from the nearest part of the defect", "neighbours_in_r²SCAN": "3 C at 1.85 Å and 3 Si at 2.48 to 2.50 Å", "Bader_charge_in_r²SCAN_e": 1.95, "against": "the line of Si on the same kind of site in the perfect crystal", "shift_eV": {"r²SCAN": -1.15, "HSE06": -1.23, "PBEsol": -0.97}, "shift_from_the_mean_line_of_all_its_sites_eV": {"r²SCAN": -1.17, "HSE06": -1.25, "PBEsol": -0.99}, "agreement_between_methods": "The three methods agree on the sign. They span 0.26 eV, or 23% of their mean size.", "parts_in_r²SCAN_eV": {"initial_state": -0.62, "screening": -0.53}, "alignment_and_images_included_in_r²SCAN_eV": 0.1, "reference_sites_in_r²SCAN": [{"is_this_atom's": true, "share": 0.5, "neighbours": "4 C at 1.88 to 1.89 Å", "Bader_charge_e": 2.74, "shift_from_the_mean_eV": -0.02}, {"share": 0.5, "neighbours": "4 C at 1.89 to 1.90 Å", "Bader_charge_e": 2.73, "shift_from_the_mean_eV": 0.02}]}], "structure_in_r²SCAN": {"shape": "One Al lies 0.34 Å from a 4-fold site of Si, with 3 C at 1.91 Å and 1 Cl at 2.28 Å. One Cl lies on a 4-fold site of C, with 3 Si at 2.23 to 2.60 Å and 1 Al at 2.28 Å. Those two atoms are 2.28 Å apart. Of the host's other atoms, these have drawn together: Si–Si from 3.08 to 2.48 Å, Si–Si from 3.08 to 2.48 Å and Si–Si from 3.08 to 2.50 Å. The site of Si that holds Al is of kind 2 of 2, which has 4 C at 1.89 to 1.90 Å in the perfect crystal. The site of C that holds Cl is of kind 1 of 2, which has 4 Si at 1.88 to 1.90 Å in the perfect crystal.", "largest_force_eV_per_Å": 0.03, "triplet_above_the_closed_shell_at_this_structure_and_k_point_eV": 0.76, "nearest_and_most_shifted_atoms": {"columns": "atom, x, y and z (Å from the defect's middle), Bader charge (e), and initial-state shift (eV; Al 2p, C 1s, Cl 2p and Si 2p) from its own site in the perfect crystal, or for one of the defect's own atoms from its reference", "rows": ["Al1 -0.002 -0.002 -1.140 +2.29 +1.30", "Cl2 0.002 0.002 1.140 -0.94 -1.75", "C3 -0.002 1.878 -1.482 -2.79 -0.51", "C4 1.628 -0.945 -1.479 -2.79 -0.40", "C5 -1.634 -0.946 -1.474 -2.79 -0.40", "Si6 -1.828 -1.064 1.825 +2.71 +1.01", "Si7 1.834 -1.070 1.832 +2.70 +0.96", "Si8 -0.003 2.469 1.970 +1.95 -0.62", "Si9 -0.003 1.809 -3.347 +2.74 -0.02", "Si10 -1.574 -0.906 -3.346 +2.74 +0.00", "Si11 1.563 -0.908 -3.351 +2.74 +0.02", "C12 0.002 1.741 3.668 -2.81 +0.01", "C13 1.557 -0.905 3.629 -2.75 +0.41", "C14 -1.561 -0.910 3.623 -2.75 +0.45", "Si15 -1.541 2.671 -0.821 +2.75 -0.13", "C16 3.106 -0.004 1.085 -2.73 +0.42", "C17 -3.111 -0.011 1.085 -2.73 +0.43", "C18 -1.557 -2.707 1.085 -2.74 +0.46"]}, "references": {"Al_Si(-1)": "One Al lies on a 4-fold site of Si, with 4 C at 1.97 to 1.98 Å. The site of Si that holds Al is of kind 2 of 2, which has 4 C at 1.89 to 1.90 Å in the perfect crystal.", "Cl_C(+3)": "One Cl lies on a 4-fold site of C, with 4 Si at 2.28 to 2.38 Å. The site of C that holds Cl is of kind 2 of 2, which has 4 Si at 1.89 Å in the perfect crystal."}, "primitive_cell_Å": ["3.0779 0.0000 0.0000", "-1.5390 2.6655 0.0000", "0.0000 0.0000 10.0772"], "supercell_matrix": [[0, 4, 0], [2, -1, -1], [-5, -2, 0]], "nearest_image_Å": 12.3}, "run_times": ["r²SCAN relaxation in VASP, with core levels and a triplet's single point, 3 runs (160 atoms): 237 to 345 s each on 16 vCPUs (AMD EPYC, Intel Xeon).", "r²SCAN relaxation of the perfect cell in VASP, with core levels and Bader charges (160 atoms): 369 s on 16 vCPUs (AMD EPYC).", "r²SCAN single point in VASP, and its Bader charges in critic2, 4 runs (160 atoms): 228 to 369 s each on 16 vCPUs (AMD EPYC, Intel Xeon).", "r²SCAN single points without a core hole and with each, in VASP, from a semilocal warm-up, 5 runs (160 atoms): 347 to 752 s each on 16 vCPUs (AMD EPYC, Intel Xeon).", "HSE06 single point without a core hole, in VASP, from a semilocal warm-up, 4 runs (160 atoms): 562 to 800 s each on 16 vCPUs (AMD EPYC).", "HSE06 single point with a core hole, in VASP, from a semilocal warm-up, 9 runs (160 atoms): 397 to 755 s each on 16 vCPUs (AMD EPYC, Intel Xeon).", "PBEsol single points without a core hole and with each, in VASP, from a semilocal warm-up, 5 runs (160 atoms): 153 to 317 s each on 16 vCPUs (AMD EPYC, Intel Xeon).", "PBEsol single point without a core hole, in VASP, from a semilocal warm-up (160 atoms): 72 s on 16 vCPUs (AMD EPYC)."]}